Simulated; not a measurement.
{"formula": "Na6ZrO5", "space_group": "I4mm", "property": "relaxed structure and formation energy", "method": {"name": "r²SCAN", "program": "dft", "known_error": "On oxides and halides in our tests, it missed measured formation enthalpies by 0.07 eV per atom and volumes by 1% on average. Its competing phases and elements may have used any of our builds. Put on one zero, their energies agreed within 0.13 meV per atom in nine of ten, but about one magnetic run in fifty ended in another state."}, "notes": ["A learned potential took the relaxation's first steps, and DFT finished it. No distortion of lower symmetry was looked for, except any that an order of spins or orbitals brings, so the crystal may be unstable against one.", "The hull is built from a list of measured and predicted phases of these elements, in the same method. Most of those were relaxed by a learned potential and then loosely by DFT, which in a few left the potential's cell as it was.", "In our tests the cohesive energies of 22 transition metals missed by 0.4 eV per atom on average, and a compound carries its elements' errors in proportion.", "A label such as Na1 counts that element's sites, in the structure's order.", "The formation energy is relative to bcc Na, ω-Zr (lower in r²SCAN than its usual form) and O₂ molecules.", "Our list of phases has no other structure of this formula, so none was compared.", "The gap in r²SCAN is typically 20 to 30% too narrow, by our tests."], "structure": {"cell": {"a": 7.651, "c": 5.429}, "sites": [["Na", "4b", 0, 0.5, 0], ["Na", "8c", 0.1989, 0.1989, 0.102], ["Zr", "2a", 0, 0, 0.6555], ["O", "2a", 0, 0, 0.2897], ["O", "8d", 0.2643, 0, 0.7592]], "relaxed_in": "r²SCAN", "before_relaxation": {"source": "a calculated one, made by putting other elements into a structure from the Materials Project or the Crystallography Open Database and relaxing it with the learned potential PET-OMat", "space_group": "I4mm", "cell": {"a": 7.712, "c": 5.531}, "sites": [["Na", "4b", 0, 0.5, 0], ["Na", "8c", 0.1985, 0.1985, 0.1069], ["Zr", "2a", 0, 0, 0.6579], ["O", "2a", 0, 0, 0.2981], ["O", "8d", 0.2636, 0, 0.7616]]}}, "values": {"formation_energy_eV_per_atom": -2.07, "energy_above_hull_meV_per_atom": 13, "cohesive_energy_eV_per_atom": 4.27, "band_gap_eV": 3.21, "gap_is_direct": true, "least_direct_gap_eV": 3.21, "density_g_per_cm3": 3.23, "volume_Å3_per_atom": 13.24, "magnetic_order": "none", "dimensions_of_bonding": 3, "is_polar": true, "nearest_neighbours_Å": {"Zr–O": 1.99, "Na–O": 2.23}, "neighbours": {"Na1": "4 O (2 at 2.23 and 2 at 2.29 Å) [NaO₄ tetrahedron, angles 104 to 111°]", "Na2": "5 O (1 at 2.38, 2 at 2.46 and 2 at 2.47 Å) [distorted NaO₅ square pyramid]", "Zr": "5 O (1 at 1.99 and 4 at 2.10 Å) [ZrO₅ square pyramid]", "O1": "1 Zr at 1.99 Å and 4 Na at 2.38 Å", "O2": "1 Zr at 2.10 Å and 6 Na at 2.23 to 2.47 Å"}, "shortest_distances_of_other_pairs_Å": {"Na–Na": 2.71, "Na–Zr": 3.24}, "lowest_mixture_of_other_formulas": [{"formula": "Na2O", "space_group": "Fm-3m", "share_of_atoms": 0.5, "formation_energy_eV_per_atom": -1.356, "structure_is_from": "the Materials Project"}, {"formula": "Na2ZrO3", "space_group": "C2/c", "share_of_atoms": 0.5, "formation_energy_eV_per_atom": -2.808, "structure_is_from": "the Materials Project"}], "energy_above_that_mixture_meV_per_atom": 13}, "notes_on_the_results": {"notes": ["Through its 4 O, Na1 shares edges with 6 Na, and corners with 8 Na (Na–O–Na 96 to 129°) and 4 Zr. Through its 5 O, Na2 shares edges with 6 Na and 2 Zr, and corners with 11 Na (Na–O–Na 96 to 150°) and 1 Zr. Through its 5 O, Zr shares edges with 8 Na, and corners with 12 Na.", "The relaxed crystal is itself among the listed phases, one from OQMD.", "No moments survive from a start with parallel spins.", "The band gap is direct, at Γ."]}, "run_times": {"relaxation_and_ground_state": ["r²SCAN single point, 2 runs (12 atoms): 7 s (81 k-points, spin-polarised) and 10 s (256 k-points) on 4 vCPUs.", "r²SCAN relaxation (12 atoms, 81 k-points, 6 steps): 3 s on one H100 GPU.", "r²SCAN single point with band energies, 2 runs (12 atoms, 81 k-points): 11 s (bands at 3 k-points) and 13 s (bands at 52 k-points) on 4 vCPUs (Intel Xeon).", "Together these used 2.7 vCPU-minutes and 3 s of an H100."]}}